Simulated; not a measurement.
{"formula": "Hf4Ir7Ge6", "space_group": "Im-3m", "property": "Mössbauer parameters", "of": {"nucleus": "193Ir"}, "method": {"name": "r²SCAN", "program": "dft", "known_error": "These runs use's own PAW data, which differ from the ground state's."}, "notes": ["Spin–orbit coupling is left out, which can move the gradients at and beside Hf and Ir. In our tests it moved some heavy elements' by next to nothing, and Bi's in Bi₂Se₃ by over half."], "values": {"sites": {"Ir1": {"isomer_shift_mm_per_s": -0.92, "quadrupole_splitting_mm_per_s": 0}, "Ir2": {"isomer_shift_mm_per_s": -0.31, "quadrupole_splitting_mm_per_s": 0.82, "Vzz_1e21_V_per_m2": 5.3, "asymmetry": 0, "Vzz_axis": "along ⟨100⟩"}}, "mean_isomer_shift_mm_per_s": -0.4}, "structure": {"cell": {"a": 8.154}, "sites": [["Hf", "8c", 0.25, 0.25, 0.25], ["Ir", "2a", 0, 0, 0], ["Ir", "12d", 0.25, 0, 0.5], ["Ge", "12e", 0.3137, 0, 0]], "relaxed_in": "r²SCAN", "starting_structure": "a calculated one from the Alexandria database"}, "ground_state": {"method": "r²SCAN", "program": "dft", "energy_above_hull_meV_per_atom": 0, "magnetic_order": "none"}, "notes_on_the_results": {"notes": ["The parameters are for atoms at rest. Velocities are for the γ ray of 73 keV. The splitting has the sign of eQVzz, for the ground level's tabulated quadrupole moment Q of +751 mb (Stone, IAEA, INDC(NDS)-0833, 2021). A site's number counts its element's sites in the structure's order.", "By Löwdin's projections in the DFT code, Ir1's d orbitals hold 8.05 electrons; Ir2's d orbitals hold 8.03 electrons, and dxy + dx²−y² − (dxz + dyz)/2 − dz² is +0.01, with z along the axis of Vzz. These counts move charge from anions to cations, so they compare only between sites with like neighbours, and to about 0.03 electron. A positive imbalance makes Vzz more positive, but uneven p orbitals, which aren't counted, often outweigh it.", "The isomer shift is against Ir metal, from the density at the nucleus by a straight line that is fitted to the measured shifts of 7 sites. So few sites make the known error itself unsure, and five of them are complex ions, which we calculated in salts of our own choice."]}, "run_times": {"this_property": ["r²SCAN single point with electric field gradients (17 atoms, 9×9×9 k-mesh): 24 s on 4 vCPUs (Intel Xeon).", "r²SCAN single point with electric field gradients on a coarser k-mesh as a check (17 atoms, 7×7×7 k-mesh): 40 s on 4 vCPUs (Intel Xeon).", "r²SCAN single point (17 atoms, 7×7×7 k-mesh): 22 s on 4 vCPUs (AMD EPYC).", "Together these used 5.7 vCPU-minutes."]}}